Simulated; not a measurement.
{"formula": "FeRu5Ga4", "space_group": "P4/mmm", "property": "magnetic moments under pressure", "method": {"name": "r²SCAN, from cells of slightly less and more volume with the shape and atoms relaxed, at 0 K", "program": "dft", "known_error": "In our tests of r²SCAN on three strongly magnetic metals, the net moment's fall with pressure was within 12% of the measured one in two of them, but three times too small in YFe₂, and in 29 crystals whose d ln m/d ln V was 1 or more, another meta-GGA found no magnetic order in half, and typically differed by a factor of two in the rest."}, "notes": ["The remaining notes are on the crystal's structure and ground state.", "r²SCAN puts the magnetic metals Cr, Fe and Co too low in energy beside many of their compounds, so one that has been made can seem unstable, most of all where that element is among its competing phases.", "r²SCAN can give a metal moments that are too large, or that the real one lacks, and can choose the wrong order."], "structure": {"cell": {"a": 2.99, "c": 14.953}, "sites": [["Fe", "1a", 0, 0, 0], ["Ru", "1d", 0.5, 0.5, 0.5], ["Ru", "2h", 0.5, 0.5, 0.0973], ["Ru", "2h", 0.5, 0.5, 0.2985], ["Ga", "2g", 0, 0, 0.1991], ["Ga", "2g", 0, 0, 0.3995]], "relaxed_in": "r²SCAN", "starting_structure": "a calculated one from the Alexandria database"}, "values": {"log_moment_slope_with_log_volume": 1.09, "hydrostatic_bulk_modulus_GPa": 228}, "ground_state": {"method": "r²SCAN", "program": "dft", "energy_above_hull_meV_per_atom": 24, "magnetic_order": "antiferromagnetic"}, "notes_on_the_results": {"notes": ["With 2% less and more volume (steps of 0.02 in ln V), and the shape and atoms relaxed, in the same magnetic order, the pressure changes by +4.78 and −4.34 GPa, which is a bulk modulus of 228 GPa. Each 1% of volume changes a by 0.33% and c by 0.34%.", "The integral of the spin density's size, which is 0.40 μB per atom, changes by −2.12% when squeezed and by +2.24% when stretched, so d ln m/d ln V is 1.09."]}, "run_times": {"this_property": ["r²SCAN relaxation in a fixed cell, 6 runs (40 atoms, 180 k-points, spin-polarised): from 99 s (1 step) to 5.5 min (4 steps) on 16 vCPUs, summing to 21 min."]}}